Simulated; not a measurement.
{"formula": "V8Ga2C3N3", "space_group": "P-3m1", "property": "orbital make-up of the electronic states", "method": {"name": "r²SCAN, with Löwdin's projections of the states", "program": "our DFT code", "known_error": "In our tests on 61 crystals, our DFT code and VASP agreed within 0.05 eV on a centre and 1 point on a share nine times in ten, but another choice of orbitals often changes a share by 10 to 60% of itself, and typically moves a centre by 0.1 eV, or by 0.3 for an early metal's d and 0.7 for a metal's p."}, "notes": ["Our DFT code projects the states on free atoms' orbitals, made orthogonal by Löwdin's method, and our own script averages over energy, so counts and shares are approximate.", "A shell's centre is the mean energy of the middle 80% of its filled states, over all its element's atoms, and its marks are the means around their 10% and 90% points. Its count includes its share of the bonds, so a formally empty shell has one too.", "What a shell has below the lowest energy that is counted, as in the 2s bands of N, O and F, is left out, so its count can be short.", "Energies are from the Fermi level, and states are counted down to −12 eV, or −17 for Ga 4s. A shell may have gaps between its marks, so its centre is a mean and needn't be a level. Weight in a distant band can pull a mark far out, and the centre too.", "Densities of states are of both spins, and are converged to about 5%, except beside narrow peaks and in dips. Those at the Fermi level are averaged over about 0.1 eV, so beside a steep edge they take in its tail.", "The rest of the states lies in shells that aren't named, such as most elements' outer s, or in no orbital, as between the atoms. Most metals' empty p shells aren't projected on, so their neighbours' counts and shares take in part of that weight.", "The remaining notes are on the crystal's structure and ground state.", "r²SCAN can give a metal moments that are too large, or that the real one lacks, and can choose the wrong order."], "caution": "The crystal's structure or ground state is in some doubt; see the notes after the results.", "values": {"filled_shells": {"V 3d": {"electrons_per_atom": 3.7, "centre_eV": -3.0, "lower_mark_eV": -6.4, "upper_mark_eV": -0.4}, "Ga 4s": {"electrons_per_atom": 1.2, "centre_eV": -6.72, "lower_mark_eV": -9.9, "upper_mark_eV": -3.2}, "Ga 4p": {"electrons_per_atom": 2.3, "centre_eV": -3.58, "lower_mark_eV": -8.1, "upper_mark_eV": -1.5}, "C 2p": {"electrons_per_atom": 3.3, "centre_eV": -4.66, "lower_mark_eV": -6.4, "upper_mark_eV": -2.7}, "N 2p": {"electrons_per_atom": 4.2, "centre_eV": -5.8, "lower_mark_eV": -7.4, "upper_mark_eV": -3.5}}, "states_at_the_fermi_level_per_eV_per_atom": 0.47, "mean_states_per_eV_per_atom_in_ranges_from_the_fermi_level": {"−1.5 to 0 eV": 0.46, "−0.3 to 0 eV": 0.51, "0 to 0.3 eV": 0.54, "0 to 1.5 eV": 0.78}, "shares_at_the_fermi_level_percent": {"V 3d": 89, "N 2p": 6, "Ga 4p": 2, "C 2p": 1, "the rest": 2}, "states_at_the_fermi_level_per_eV_per_atom_of_its_element": {"V 3d": 0.84, "Ga 4s": 0.008, "Ga 4p": 0.078, "C 2p": 0.027, "N 2p": 0.15}}, "structure": {"cell": {"a": 2.91, "c": 22.612}, "sites": [["V", "2c", 0, 0, 0.1549], ["V", "2c", 0, 0, 0.3423], ["V", "2d", "1/3", "2/3", 0.0545], ["V", "2d", "1/3", "2/3", 0.4461], ["Ga", "2d", "1/3", "2/3", 0.2487], ["C", "1a", 0, 0, 0], ["C", "2d", "1/3", "2/3", 0.8918], ["N", "1b", 0, 0, 0.5], ["N", "2d", "1/3", "2/3", 0.6087]], "relaxed_in": "r²SCAN", "starting_structure": "a calculated one from the Open Quantum Materials Database"}, "ground_state": {"method": "r²SCAN", "program": "our DFT code", "energy_above_hull_meV_per_atom": 59, "magnetic_order": "antiferromagnetic"}, "notes_on_the_results": {"notes": ["Within 1.5 eV of the Fermi level the density of states, per eV and atom and averaged over about 0.1 eV, is highest (1.11) at +1.05 eV. Within 1.5 eV of the Fermi level it is lowest (0.37) at −1.20 eV.", "The remaining notes are on the crystal's structure and ground state.", "In its magnetic order, a distortion strains the crystal by up to 0.5% and shifts atoms by up to 0.09 Å, which is averaged out in the structure that is given."]}, "run_times": {"this_property": ["Our DFT code, r²SCAN single point with density of states (32 atoms, 1,008 k-points, 6,877-point k-mesh for the density of states, spin-polarised): 43 min on 16 vCPUs (AMD EPYC)."]}}